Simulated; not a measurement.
{"formula": "Ta6AlSn", "space_group": "Pm-3", "property": "electric field gradients and quadrupole couplings", "method": {"name": "r²SCAN", "program": "dft", "known_error": "In our tests on 74 crystals, 83 quadrupole couplings of various elements lay typically 10% from the measured ones, and within 25% four times in five, though small ones can be far off."}, "notes": ["The gradients are for atoms at rest. Vzz is the tensor's principal value of largest size. A coupling is the size of eQVzz/h, for the isotope's tabulated quadrupole moment Q (Stone, IAEA, INDC(NDS)-0833, 2021).", "Spin–orbit coupling is left out, which can move the gradients at and beside Ta and Sn. In our tests it moved some heavy elements' by next to nothing, and Bi's in Bi₂Se₃ by over half.", "The remaining notes are on the crystal's structure and ground state.", "r²SCAN puts grey tin, the reference for Sn, about 0.1 eV per atom too far below white tin, the metal (against the real difference in Mehl et al., arXiv:2010.07168). So a metal's formation energy can be about 0.1 eV too high for each Sn atom, as our fit to measured intermetallics also finds, with a wide scatter. That changes its energy above the hull only where elemental Sn is a competing phase."], "values": {"sites": {"Ta": {"Vzz_1e21_V_per_m2": -11.0, "asymmetry": 0.7, "Vzz_axis": "along ⟨100⟩", "isotope": "181Ta", "quadrupole_coupling_size_MHz": 841, "highest_NQR_line_MHz": 171}, "Al": {"Vzz_1e21_V_per_m2": 0.0}, "Sn": {"Vzz_1e21_V_per_m2": 0.0}}}, "structure": {"cell": {"a": 5.241}, "sites": [["Ta", "6f", 0.2464, 0, 0.5], ["Al", "1a", 0, 0, 0], ["Sn", "1b", 0.5, 0.5, 0.5]], "relaxed_in": "r²SCAN", "starting_structure": "a guess, made by putting other elements into a known structure and scaling its cell"}, "ground_state": {"method": "r²SCAN", "program": "dft", "energy_above_hull_meV_per_atom": 61, "magnetic_order": "none"}, "notes_on_the_results": {"notes": ["By Löwdin's projections, Ta's d orbitals hold 4.13 electrons, and dxy + dx²−y² − (dxz + dyz)/2 − dz² is +0.01, with z along the axis of Vzz. These counts move charge from anions to cations, so they compare only between sites with like neighbours, and to about 0.03 electron. A positive imbalance makes Vzz more positive, but uneven p orbitals, which aren't counted, often outweigh it."]}, "run_times": {"this_property": ["r²SCAN single point with electric field gradients (8 atoms, 2,662 k-points): 9 s on 16 vCPUs (AMD EPYC).", "r²SCAN single point with electric field gradients (8 atoms, 1,372 k-points): 15 s on 4 vCPUs (AMD EPYC).", "r²SCAN single point (8 atoms, 686 k-points): 11 s on 4 vCPUs (AMD EPYC).", "Together these used 4.1 vCPU-minutes."]}}